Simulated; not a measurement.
{"film": "amorphous In–Ga oxide (In:Ga = 1:5)", "defect": "one F in place of an O", "series": "F atoms in place of O in amorphous In–Ga oxide (In:Ga = 1:5), from site to site", "method": "Plane-wave PAW DFT in our DFT code, at the one k-point (¼, ¼, ¼) and at the film's own fixed lattice. r²SCAN found the structures, with the middle of a smooth cutoff at 330 eV in the searches and then at 540 eV. HSE06, DD-PBE0 and HISS are single points at those structures, at 510 eV. DD-PBE0 has 1/ε∞ = 0.298 of exact exchange, by the film's calculated ε∞, and HISS is a double range-separated hybrid. An even number of electrons was relaxed without spin, and then tested for a lower magnetic state in r²SCAN, but not in the hybrids. \"HSE06, relaxed\" is no single point, but has each structure converged again in HSE06. At each charge DFT relaxed starting structures about the site. Where a first round of those gave a form of the wanted sort, with an even number of electrons, a learned potential proposed more. The lowest form of that sort was taken, which needn't be the lowest in the cell. Where hops were searched, it then settled, step by step, into any lower minimum that it reaches with its charge kept, either over less than 0.2 eV or, if that minimum is no hop away, by a way no higher than its lowest hop. The film wasn't annealed about it. At +1 it's the ion F⁻ at the chosen O's site, or within 2.5 Å of it. At −1, r²SCAN searched for a form that traps two further electrons on metals, of which one lies within 4.2 Å of that site or of the ion. Where there is none, or the level (+1/−1) lies over the conduction edge, it's a shallow donor as far as this search shows, and any such trap is at most metastable. Its starts had the ion at or beside its site, so that form and level are for an ion that has had no time to diffuse away. Parting into a neutral vacancy and a distant ion is often lower, and is estimated apart, where both were calculated. That adds the vacancy's formation energy to that of the added ion that is its cell's lowest in r²SCAN, with no interaction or barrier. Charge 0 wasn't searched, since all three traps of one electron that we tested gave it to the band in a larger cell. A formation energy has the Fermi level at the same method's conduction edge, counts F from ½F₂ and O from ½O₂ at rest, and has Kumagai and Oba's correction for a charge's images. A level (q/q′) is the Fermi level at which those charges' lowest forms tie. Unless they say otherwise, levels are counted from the same method's conduction edge in the perfect cell, with its atoms at rest, so a positive one is in the band. The valence edge is that cell's highest filled level, and a level under it means that the holes would rather be in the band. Two charges' forms may lie at different places, and what is calculated from both then includes the energy of that move. The edges are from a 2×2×2 mesh through Γ. Electrons that spread over more than a quarter of the atoms are the band's, and give no value. Atoms' charges and spins, lengths and harmonic wavenumbers are r²SCAN's, the last with all but the defect's own atoms held. A free energy adds the ideal gases, those atoms' modes and an O₂'s spin states, less the chosen O's three modes for each O of the film that those atoms include or replace, and no other change in the film's vibrations or edges. To see whether the glass itself had relaxed, each of r²SCAN's forms was undone and relaxed, which can miss a gain. A form one hop away wasn't, and may include one. It's the end of a hop that was recorded, and others may end lower. In, Ga and Zn count as bonded to O, F or N within 2.65, 2.35 and 2.5 Å, and to Cl within 0.35 more. Two anions are bonded within 2.1 Å, or 2.3 with Cl. A metal's count of O leaves out an added O₂. Its bond to O is broken or made if it passes that length by 0.15 Å on both sides. Coordinates are in Å from the middle of the defect's anions, or from the O that has most of a lone hole, as are a form's distances to the chosen site and to other forms. The film's change leaves out any atom that is added or taken out, with its bonds.", "film's_making": "The film is modelled by 8 cubic, periodic and stoichiometric cells of 180 atoms, with no surface and no hydrogen of their own. A learned potential cooled each from a melt, at 10 K/ps from 1,900 to 700 K, at no pressure. r²SCAN relaxed the cells to zero pressure, though a cube keeps a shear stress of about 1 GPa, and aged them: it put a vacancy (neutral, and +2) or a proton at each O, or a hydride beside each metal atom, relaxed, undid that and relaxed again, and kept any form that was over 0.04 eV lower with no O–O or metal–metal bond. A wider search can still find lower ones. A sputtered or ALD film isn't made so, and its structure may differ.", "known_errors": "At 30 sites of ten such defects in three compositions, r²SCAN's search was repeated with up to twice the starts and other random shakes. Of their 55 forms, 51 kept their energy within 0.05 eV. The other four differed by 0.3 to 0.5 eV (20 to 35% of r²SCAN's mean gap), two each way, so a search can miss a lower form. The two that fell were among the five traps beside F or Cl, so the level (+1/−1) may well be too high, there by 0.15 eV. In cells four times as large, relaxed again in r²SCAN at the lower cutoff and with no new search, 55 formation energies moved by 0.13 eV, and 39 levels by 0.12 (root mean squares; both about 9% of that gap). Those of charged added O, of two holes and of two trapped electrons moved by up to 0.5. At the same structures, 16 r²SCAN levels differed in VASP by 0.04 eV, and 47 formation energies by 0.08 (root mean squares; 3 and 6% of that gap). From each method's conduction edge, 27 two-electron levels of added O, and of N, F or Cl in an O's place, lay on average 0.60 eV higher in r²SCAN than in the RPA with G₀W₀'s edge, and 0.42 higher in HSE06 (20 and 14% of G₀W₀'s gap). DD-PBE0's and HISS's differed from the RPA's by 2 and 4% of it (root mean squares).", "lab_check": "No energy or level of this defect in an amorphous film was compared with a measurement, so those and their trends with composition are unchecked. In crystals, the enthalpies of making ZnF₂ and GaF₃ from their metals' oxides and F₂, with O₂ given off, were compared with measured ones, at 298 K and with r²SCAN's harmonic modes. HSE06's were 2.5% off (0.05 eV for each F; a root mean square), within our bar of 0.2 eV, r²SCAN's and DD-PBE0's 3%, and HISS's 6%. In crystalline In₂O₃ and ZnO, r²SCAN's search found no form that traps further electrons. That agrees with measured films of In₂O₃ and (Mg,Zn)O, in which F is a shallow donor, though most of their F gives no carrier. HSE06's gap of amorphous InGaZnO₄ is 21% under measured ones, and DD-PBE0's and HISS's are 8 to 9% over.", "cell": {"atoms": "In12 Ga60 O108", "side_Å": 13.06, "film's_density_g/cm³": 5.5}, "site": "cell 3, site 161 (Ga3), an O that was chosen at random, apart from its cell's others", "that_O_in_the_perfect_film": {"its_metals_(and_how_many_O_each_has)": "Ga at 1.85 Å (4 O), Ga at 1.87 Å (4 O), Ga at 1.95 Å (5 O)", "Bader_charge_e": -1.3, "electron's_potential_energy_over_the_mean_at_O_eV": -0.05, "atoms_within_3.5_Å_of_it_xyz": "O 0.00 0.00 0.00; Ga -0.36 1.08 1.46; Ga 1.73 -0.68 0.23; Ga -0.59 -0.93 -1.61; O 0.23 -2.47 -0.79; O 2.48 1.12 -0.20; O 1.19 0.89 2.46; O -1.54 0.38 -2.56; O -1.38 -1.96 1.84; O -2.26 -1.71 -1.07; O -0.05 2.84 1.04; O 1.73 -1.71 1.88; O 0.61 2.26 -2.01; O 1.05 -0.70 -2.82; O -1.52 0.70 2.84; Ga -0.33 3.22 -0.72; O -3.33 0.24 0.90; O 3.03 -1.56 -0.81"}, "cell's_gap_eV": {"r²SCAN": 2.07, "HSE06": 3.22, "DD-PBE0": 4.42, "HISS": 4.27, "HSE06, relaxed": 3.26}, "calculated_static_permittivity_in_the_correction": 11.8, "charges": [{"charge": "+1", "starting_structures": "21", "it_is": "a fluoride ion", "its_anions": [{"atom": "F", "its_metals_(and_how_many_O_each_has)": "Ga at 1.86 Å (3 O), Ga at 2.11 Å (4 O)", "Bader_charge_e": -0.78}], "from_the_chosen_site_Å": 0.28, "film's_change": {"furthest_move": "O by 0.40 Å", "bonds_made": "2 Ga–O"}, "atoms_within_3.5_Å_xyz": "F 0.00 0.00 0.00; Ga -0.23 1.14 1.45; Ga 1.88 -0.97 -0.05; Ga -0.43 -1.27 -2.09; O 0.68 -2.27 -0.93; O 2.49 0.87 -0.37; O 1.33 0.86 2.35; O -1.18 -2.00 1.71; O 0.02 2.81 0.83; O -1.99 -1.90 -1.19; O -1.37 0.23 -2.67; O 1.89 -1.77 1.70; O 0.76 2.14 -2.17; O -1.36 0.64 2.78; O -3.08 0.16 0.74; Ga -0.18 3.17 -0.95; O 1.31 -0.78 -3.08", "its_own_atoms'_wavenumbers_cm⁻¹": [458, 256, 209], "formation_energy_eV": {"r²SCAN": -0.53, "HSE06": -0.26, "DD-PBE0": 0.23, "HISS": 0.16, "HSE06, relaxed": -0.22}, "of_which_the_images'_correction_in_r²SCAN_eV": 0.13, "to_add_for_a_free_energy_eV": {"against": "1 bar of F₂ and 0.2 bar of O₂", "100 °C": -0.07, "250 °C": -0.1, "400 °C": -0.13}}, {"charge": "−1", "starting_structures": "40, of which 22 shared their charge with a band, or had no bond to hold it", "it_is": "a fluoride ion, with two electrons trapped near it", "its_anions": [{"atom": "F", "its_metals_(and_how_many_O_each_has)": "Ga at 1.85 Å (3 O), In at 2.23 Å (6 O)", "Bader_charge_e": -0.78}], "trapped_electrons": {"of_the_highest_filled_level": "Ga with 3 O has 20% (and gains 0.63 e), Ga with 3 O has 20% (and gains 0.64 e)", "closest_of_those_metals": "Ga–Ga at 2.52 Å, against 3.67 in the perfect film"}, "from_the_chosen_site_Å": 2.0, "film's_change": {"furthest_move": "O by 1.95 Å", "move_over_0.5_Å": "6 O, 5 Ga and 2 In", "bonds_broken": "2 In–O and 3 Ga–O", "bonds_made": "3 In–O and 4 Ga–O"}, "atoms_within_3.5_Å_xyz": "F 0.00 0.00 0.00; Ga -0.06 -1.81 0.36; In 0.57 1.39 1.64; O -0.86 -0.04 2.45; O 1.35 -2.11 -0.78; O 1.30 2.41 -0.15; O -1.13 1.67 -1.90; O 1.92 -0.53 1.96; Ga -2.42 0.29 1.40; O -1.31 -2.32 -0.89; O -1.69 2.02 1.14; Ga 0.72 2.11 -1.87; Ga -2.72 -0.98 -0.75; O -0.17 -2.58 2.04; Ga -2.05 2.52 -0.56; Ga 0.64 -2.15 -2.54; O -0.39 -0.85 -3.31", "its_own_atoms'_wavenumbers_cm⁻¹": [486, 303, 220], "trapped_electrons'_Kohn–Sham_level_from_the_conduction_edge_eV": {"r²SCAN": -1.42, "HSE06": -2.17, "DD-PBE0": -3.25, "HISS": -2.88, "HSE06, relaxed": -2.17}, "formation_energy_eV": {"r²SCAN": 0.55, "HSE06": 0.46, "DD-PBE0": 0.04, "HISS": 0.4, "HSE06, relaxed": 0.43}, "of_which_the_images'_correction_in_r²SCAN_eV": 0.12, "to_add_for_a_free_energy_eV": {"against": "1 bar of F₂ and 0.2 bar of O₂"}}], "between_the_charges'_forms_in_r²SCAN_Å": {"+1 and −1": 2.2}, "levels_from_the_conduction_edge_eV": {"(+1/−1)": {"r²SCAN": 0.54, "HSE06": 0.36, "DD-PBE0": -0.1, "HISS": 0.12, "HSE06, relaxed": 0.32}}, "stablest_of_these_charges_at_the_conduction_edge,_before_any_hop": {"r²SCAN": "+1", "HSE06": "+1", "DD-PBE0": "−1", "HISS": "+1", "HSE06, relaxed": "+1"}, "those_methods_agree_on_it": false, "notes": ["At charge −1 the ion lies 2.0 Å from its site, so that form may be better seen as an added ion near a neutral vacancy.", "In r²SCAN, HSE06, HISS and relaxed HSE06 it's a shallow donor here, unless the ion can leave its site behind, and this form at −1 is at most metastable."], "note_on_the_runs": "A run of rough relaxations has up to four, with the time of all and the steps of the longest.", "run_times": ["rough r²SCAN relaxations of a search, in our DFT code, 28 runs (180 atoms): 92 to 2,586 s each on 4 vCPUs (AMD EPYC, Intel Xeon).", "relaxations with a learned potential, and not DFT (180 atoms): 7 s on one shared H100.", "r²SCAN relaxation and single point, in our DFT code, 4 runs (180 atoms): 192 to 549 s each on 8 vCPUs (AMD EPYC, Intel Xeon).", "single points in HSE06, DD-PBE0, HISS, with the search for lower states, in our DFT code, 3 runs (180 atoms): 43 to 53 s each on one H100.", "HSE06 relaxation and single point, in our DFT code, 3 runs (180 atoms): 22 to 25 s each on one H100.", "r²SCAN force constants by finite differences, in our DFT code, 3 runs (180 atoms): 611 to 809 s each on 8 vCPUs (Intel Xeon).", "the molecule F₂ in each method, with its modes, in our DFT code (2 atoms): 280 s on 8 vCPUs (Intel Xeon).", "the molecule O₂ in each method, in our DFT code (2 atoms): 52 s on one H200.", "single points in r²SCAN, HSE06, DD-PBE0, HISS, with the search for lower states, in our DFT code (180 atoms): 137 s on one H100.", "single points in HSE06, with the search for lower states, in our DFT code (180 atoms): 44 s on one H100."]}